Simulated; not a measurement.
{"material": "amorphous SiO₂/largely crystalline HfO₂ with an oxide layer of 75% Nd and 25% Mo", "family": "dipole layers between amorphous silica and largely crystalline hafnia", "design": {"dopant": "Nd", "codopant": "Mo", "share": 25}, "added_cations_1e14_per_cm2": {"Mo": 1.81, "Nd": 5.44}, "method": "Learned potentials made this structure. NEP89 quenched the two films, and PET-MAD relaxed them, and then, with every mass set to 25 u, melted the middle of the stack at 5000 K, held it at 3200 K for 4.5 ps, cooled it to 1400 K in 9 ps and then to 100 K, and relaxed it. r²SCAN in our DFT code at 500 eV (PAW, Γ point, dipole correction) then relaxed it for up to 12 steps, towards 0.12 eV/Å. Atoms tagged 0 stayed where the potentials put them, and those tagged 2 moved as one body. The undoped stacks' and crystalline oxides' values were calculated beforehand in our DFT code, with the same PAW files. A threshold shift is the vacuum step of a blank, which is the same stack with a layer of HfO₂, less this stack's. The learned potential is poor for open 4f shells, so it melted La in place of Nd, and only the DFT relaxation tells the two apart. There Nd is trivalent, with its 4f electrons held in the core, so their levels are left out of the gap.", "check_against_measurements": "This method missed its check: for six elements, differences between mean shifts were 0.32 V off, where 0.25 was allowed and predicting no change gives 0.44. That supports a large change's direction, and not its size. The other quantities are unchecked. No measured shift was compared for Mo. No measured shift was compared for Nd.", "limits": "There is no silicon channel, gate metal or fixed charge, and the layer was put at the interface by hand. The potentials have no explicit long-range electrostatics. PET-MAD's energies favour large dipoles more than r²SCAN's do, so it probably exaggerates differences between layers. The slab's free faces can set its gap. The melt's height is fixed by an assumed volume for each oxide, which the added thickness mostly repeats.", "note": "This is one small glass. Its step scatters from glass to glass by 0.6 to 1.2 V, depending on the layer, so only the mean of many is a prediction. A state's shares are as our DFT code divides it among the atoms, and another division would give other shares.", "caution": "Some of these results are doubtful; see the notes after them.", "zero_of_the_shifts": "The blank only adds HfO₂ to HfO₂, which should shift nothing, yet its vacuum step lies 0.26 ± 0.05 V from that of the stack with no layer, for an unknown cause. So the zero of these shifts is unsure by about that much, and those from the blank were mostly more negative than the measured ones.", "threshold_shift_of_all_cells_V": {"mean": -0.444, "standard_error": 0.076, "cells": 126, "mean_from_the_stack_with_no_layer": -0.181}, "r2SCAN": {"vacuum_step_hafnia_less_silica_eV": -0.574, "slab_gap_eV": 2.793, "highest_filled_state_shares": {"Si": 0.0, "O": 0.94, "Hf": 0.04, "Nd": 0.01, "Mo": 0.01}, "lowest_empty_state_shares": {"Si": 0.02, "O": 0.4, "Hf": 0.01, "Nd": 0.0, "Mo": 0.56}, "threshold_shift_V": -0.388, "largest_force_left_eV_per_angstrom": 0.107, "dopants": {"Mo": {"effective_coordination_number": 4.2, "oxygen_bond_angstrom": 1.789, "share_of_its_oxygens_on_Si": 0.33, "share_of_its_oxygens_on_Hf": 0.22}, "Nd": {"effective_coordination_number": 5.66, "oxygen_bond_angstrom": 2.408, "share_of_its_oxygens_on_Si": 0.45, "share_of_its_oxygens_on_Hf": 0.52}}, "Si_O_Si_bridges": 39, "oxygens_on_one_Si": 17, "O_O_bonds": 0}, "structure_from_the_learned_potentials": {"cell_angstrom": [10.5, 10.5, 30.0], "elements": "Si O Si O O Si Si O Si O O O O Si O Si O O O O Si O Si O O Si Si Si O O O O Si O O Si O O O Si O O O Si O Si O O O O O O O Si Si O O O O O O O Si Si Si O Si O O Si O O Hf Hf Hf Hf Hf O O O Hf Hf O Hf Hf O O O O O O Hf O O O O O O Hf Hf O Hf O O O O O O Hf O O O Hf O Hf O Hf Hf O O O O O Hf O Hf O O O O O Hf Hf O Hf Hf O O O O O O O O O Nd Nd O O Nd O O O Mo O O Mo O Nd Nd O O Nd O O O O", "tags": "11110010100100000000010111100001010100101010001010110011000111111111001122212222211122112112121211111212111212122212112122121212122112212111212211111111111111111111111", "positions_angstrom": [[7.797, 5.08, 8.974], [8.579, 0.02, 14.942], [8.1, 1.328, 15.796], [9.635, 8.091, 14.375], [0.617, 8.298, 5.872], [5.634, 7.336, 8.552], [3.831, 2.744, 11.192], [6.863, 6.361, 9.002], [10.19, 7.692, 11.239], [8.092, 10.269, 7.948], [0.619, 5.64, 6.007], [5.195, 8.018, 9.975], [3.835, 1.949, 5.381], [0.667, 4.243, 6.837], [4.625, 6.351, 7.726], [8.202, 0.136, 6.353], [4.425, 3.103, 7.623], [7.179, 9.641, 5.541], [0.771, 4.534, 8.436], [8.822, 2.155, 8.582], [4.677, 1.736, 8.461], [7.68, 4.1, 10.284], [8.435, 2.931, 7.215], [2.084, 8.922, 10.119], [2.204, 2.884, 11.256], [4.028, 5.53, 11.938], [9.476, 4.077, 15.955], [1.352, 7.004, 6.467], [7.817, 1.752, 6.23], [5.42, 7.312, 5.38], [9.778, 3.491, 6.515], [10.056, 9.045, 10.316], [3.579, 0.453, 6.024], [4.455, 2.081, 12.474], [2.006, 3.444, 6.405], [2.511, 8.077, 11.423], [9.753, 10.49, 5.873], [1.272, 7.04, 8.101], [3.824, 8.72, 12.099], [5.799, 8.831, 5.946], [8.69, 4.265, 17.36], [2.869, 7.014, 5.919], [8.305, 0.832, 17.348], [7.788, 0.97, 8.996], [6.238, 1.427, 8.785], [0.658, 9.84, 6.369], [7.959, 1.145, 10.64], [2.009, 0.063, 5.815], [9.203, 5.852, 8.674], [0.725, 9.852, 7.978], [6.475, 8.909, 12.328], [8.85, 7.512, 12.024], [3.978, 0.544, 7.602], [3.627, 3.347, 6.227], [0.703, 7.701, 14.141], [0.85, 0.852, 10.278], [5.976, 8.555, 7.539], [4.214, 4.76, 5.628], [7.401, 4.099, 7.738], [2.892, 6.503, 11.259], [5.343, 6.524, 12.173], [3.999, 1.83, 9.886], [8.073, 2.804, 11.211], [0.295, 5.994, 8.931], [5.293, 8.106, 11.625], [4.382, 4.291, 10.944], [0.841, 9.906, 9.62], [7.372, 2.758, 12.616], [4.566, 9.791, 5.463], [4.319, 6.324, 6.123], [8.969, 5.171, 14.881], [0.367, 6.442, 10.479], [6.864, 4.405, 23.088], [9.451, 2.651, 24.187], [4.201, 9.654, 24.18], [0.209, 2.477, 20.419], [9.454, 9.651, 24.184], [8.304, 0.905, 24.612], [5.455, 6.152, 22.604], [2.733, 6.154, 22.799], [1.617, 4.404, 23.091], [5.099, 6.048, 16.751], [1.321, 9.316, 18.674], [7.695, 4.344, 19.043], [9.45, 6.15, 24.186], [5.495, 4.407, 24.563], [6.56, 4.5, 20.902], [6.15, 4.988, 15.491], [0.245, 7.906, 24.553], [3.959, 6.357, 18.574], [4.337, 9.188, 18.559], [1.618, 7.905, 23.083], [1.417, 0.911, 21.019], [8.303, 4.404, 24.615], [6.892, 9.723, 19.124], [0.244, 4.4, 24.561], [8.316, 8.238, 17.356], [6.398, 2.652, 18.895], [7.915, 7.716, 19.21], [2.786, 7.945, 19.158], [4.07, 7.861, 20.735], [6.866, 7.899, 23.085], [0.992, 4.437, 20.844], [2.73, 2.656, 22.803], [6.692, 0.969, 21.001], [4.224, 0.859, 20.401], [6.495, 1.431, 15.585], [0.206, 2.646, 22.605], [5.13, 2.588, 20.522], [7.985, 6.15, 22.793], [6.598, 7.738, 20.833], [5.452, 2.662, 22.604], [6.868, 0.904, 23.085], [2.73, 9.655, 22.792], [0.456, 9.707, 20.438], [5.494, 0.906, 24.552], [5.232, 9.636, 20.408], [5.153, 6.064, 20.394], [8.304, 7.897, 24.612], [3.516, 2.143, 17.752], [7.98, 2.656, 22.798], [3.054, 7.908, 24.61], [1.495, 7.912, 20.963], [4.201, 2.656, 24.189], [8.783, 2.931, 19.961], [1.615, 0.904, 23.085], [9.712, 2.988, 11.283], [3.054, 0.903, 24.611], [0.165, 0.678, 12.784], [0.203, 9.655, 22.599], [5.495, 7.905, 24.556], [7.828, 1.138, 19.326], [2.065, 4.553, 14.707], [3.054, 4.408, 24.62], [4.203, 6.155, 24.189], [0.17, 6.311, 20.469], [5.453, 9.65, 22.596], [9.596, 0.568, 19.968], [5.711, 7.658, 15.866], [0.944, 2.681, 18.708], [0.21, 6.15, 22.606], [9.523, 8.22, 20.25], [0.244, 0.899, 24.559], [7.977, 9.652, 22.803], [8.994, 2.602, 15.406], [2.29, 4.36, 18.356], [10.269, 9.428, 16.55], [0.61, 4.17, 16.116], [3.114, 2.667, 15.058], [5.961, 9.726, 16.833], [0.938, 3.146, 13.413], [1.136, 6.169, 14.054], [8.878, 5.874, 19.685], [0.67, 2.151, 11.968], [1.024, 8.106, 12.35], [6.438, 6.041, 18.599], [2.891, 1.367, 16.31], [1.218, 0.869, 16.415], [5.572, 3.053, 14.147], [8.492, 9.955, 12.687], [3.314, 5.239, 16.18], [4.046, 4.27, 20.231], [7.587, 6.669, 14.291], [3.622, 4.873, 13.347], [3.928, 0.018, 15.894], [1.29, 6.459, 18.843], [1.474, 8.601, 15.182]]}, "structure_after_r2SCAN": {"cell_angstrom": [10.5, 10.5, 30.0], "elements": "Si O Si O O Si Si O Si O O O O Si O Si O O O O Si O Si O O Si Si Si O O O O Si O O Si O O O Si O O O Si O Si O O O O O O O Si Si O O O O O O O Si Si Si O Si O O Si O O Hf Hf Hf Hf Hf O O O Hf Hf O Hf Hf O O O O O O Hf O O O O O O Hf Hf O Hf O O O O O O Hf O O O Hf O Hf O Hf Hf O O O O O Hf O Hf O O O O O Hf Hf O Hf Hf O O O O O O O O O Nd Nd O O Nd O O O Mo O O Mo O Nd Nd O O Nd O O O O", "tags": "11110010100100000000010111100001010100101010001010110011000111111111001122212222211122112112121211111212111212122212112122121212122112212111212211111111111111111111111", "positions_angstrom": [[7.801, 5.088, 8.966], [8.461, 0.037, 14.613], [8.002, 1.349, 15.461], [9.654, 8.177, 14.242], [0.617, 8.298, 5.872], [5.634, 7.336, 8.552], [3.707, 2.784, 11.108], [6.863, 6.361, 9.002], [10.227, 7.685, 11.207], [8.092, 10.269, 7.948], [0.619, 5.64, 6.007], [5.214, 8.053, 9.959], [3.835, 1.949, 5.381], [0.667, 4.243, 6.837], [4.625, 6.351, 7.726], [8.202, 0.136, 6.353], [4.425, 3.103, 7.623], [7.179, 9.641, 5.541], [0.771, 4.534, 8.436], [8.822, 2.155, 8.582], [4.677, 1.736, 8.461], [7.668, 4.113, 10.267], [8.435, 2.931, 7.215], [2.135, 8.977, 10.088], [2.083, 2.978, 11.063], [4.019, 5.535, 11.818], [9.355, 4.103, 15.623], [1.352, 7.004, 6.467], [7.817, 1.752, 6.23], [5.42, 7.312, 5.38], [9.778, 3.491, 6.515], [10.094, 9.046, 10.284], [3.579, 0.453, 6.024], [4.231, 2.131, 12.435], [2.006, 3.444, 6.405], [2.543, 8.109, 11.381], [9.753, 10.49, 5.873], [1.272, 7.04, 8.101], [3.85, 8.714, 12.096], [5.799, 8.831, 5.946], [8.506, 4.289, 16.992], [2.869, 7.014, 5.919], [8.244, 0.822, 16.993], [7.788, 0.97, 8.996], [6.238, 1.427, 8.785], [0.658, 9.84, 6.369], [7.952, 1.116, 10.635], [2.009, 0.063, 5.815], [9.204, 5.859, 8.649], [0.725, 9.852, 7.978], [6.494, 8.842, 12.352], [8.86, 7.543, 11.948], [3.978, 0.544, 7.602], [3.627, 3.347, 6.227], [0.705, 7.701, 14.06], [0.849, 0.887, 10.179], [5.976, 8.555, 7.539], [4.214, 4.76, 5.628], [7.401, 4.099, 7.738], [2.909, 6.544, 11.148], [5.349, 6.492, 12.086], [3.973, 1.8, 9.867], [8.008, 2.814, 11.206], [0.295, 5.99, 8.924], [5.308, 8.087, 11.612], [4.335, 4.297, 10.813], [0.868, 9.912, 9.596], [7.199, 2.771, 12.539], [4.566, 9.791, 5.463], [4.319, 6.324, 6.123], [8.9, 5.201, 14.543], [0.379, 6.419, 10.47], [6.617, 4.47, 22.642], [9.204, 2.717, 23.741], [3.954, 9.719, 23.734], [-0.018, 2.547, 19.976], [9.206, 9.716, 23.738], [8.057, 0.97, 24.166], [5.208, 6.218, 22.158], [2.486, 6.219, 22.353], [1.37, 4.47, 22.645], [4.909, 6.139, 16.423], [1.11, 9.401, 18.251], [7.471, 4.394, 18.638], [9.203, 6.216, 23.74], [5.248, 4.472, 24.117], [6.322, 4.561, 20.467], [6.036, 5.092, 15.231], [-0.003, 7.972, 24.107], [3.744, 6.421, 18.229], [4.163, 9.216, 18.13], [1.37, 7.97, 22.637], [1.203, 0.983, 20.574], [8.056, 4.47, 24.169], [6.7, 9.775, 18.667], [-0.003, 4.465, 24.115], [8.078, 8.212, 16.841], [6.188, 2.693, 18.45], [7.692, 7.767, 18.741], [2.572, 8.018, 18.734], [3.833, 7.948, 20.334], [6.619, 7.965, 22.639], [0.796, 4.515, 20.394], [2.483, 2.722, 22.357], [6.454, 1.012, 20.553], [3.994, 0.882, 20.009], [6.389, 1.461, 15.324], [-0.041, 2.712, 22.159], [4.881, 2.617, 20.057], [7.738, 6.216, 22.347], [6.381, 7.804, 20.382], [5.204, 2.728, 22.158], [6.62, 0.97, 22.639], [2.483, 9.72, 22.346], [0.241, 9.787, 20.015], [5.246, 0.971, 24.106], [5.03, 9.684, 19.974], [4.922, 6.131, 19.996], [8.057, 7.962, 24.166], [3.293, 2.229, 17.612], [7.733, 2.721, 22.352], [2.807, 7.973, 24.164], [1.263, 7.979, 20.52], [3.954, 2.721, 23.743], [8.545, 2.993, 19.564], [1.368, 0.969, 22.639], [9.637, 2.972, 11.304], [2.807, 0.968, 24.165], [0.148, 0.612, 12.636], [-0.044, 9.721, 22.153], [5.248, 7.97, 24.11], [7.625, 1.205, 18.917], [1.957, 4.54, 14.496], [2.806, 4.473, 24.174], [3.955, 6.22, 23.743], [-0.058, 6.381, 20.013], [5.206, 9.715, 22.15], [9.376, 0.64, 19.584], [5.525, 7.744, 15.522], [0.684, 2.772, 18.27], [-0.037, 6.215, 22.16], [9.321, 8.298, 19.71], [-0.003, 0.965, 24.113], [7.73, 9.717, 22.357], [8.899, 2.618, 15.07], [2.107, 4.44, 18.061], [10.128, 9.5, 16.258], [0.478, 4.21, 15.857], [3.07, 2.718, 14.921], [5.806, 9.784, 16.451], [0.95, 3.05, 13.313], [1.074, 6.174, 13.836], [8.642, 5.938, 19.269], [0.633, 2.106, 11.854], [1.056, 8.151, 12.284], [6.22, 6.107, 18.179], [2.726, 1.432, 16.141], [1.051, 0.91, 16.05], [5.446, 3.11, 14.02], [8.522, 9.902, 12.458], [3.162, 5.211, 15.973], [3.816, 4.324, 19.822], [7.536, 6.843, 14.28], [3.578, 4.883, 13.209], [3.788, 0.118, 15.695], [1.071, 6.524, 18.401], [1.473, 8.511, 15.173]]}, "notes_on_the_results": {"known_limit": "Where our DFT code holds a lanthanide's 4f shell in the core, it uses pslibrary's PAW files with an added f projector. That projector was set by agreement with VASP, so a repeat in VASP isn't wholly independent. "}, "run_times": ["melt and quench of 2 cells with the learned potential PET-MAD, 64 runs (167 atoms): 3,159 to 6,174 s each on 4 vCPUs (AMD EPYC).", "r²SCAN relaxation in our DFT code, 128 runs (167 atoms): 173 to 892 s each on 16 vCPUs (AMD EPYC, Intel Xeon).", "HSE06 single point in our DFT code, 4 runs (167 atoms): 528 to 905 s each on 16 vCPUs (AMD EPYC)."]}